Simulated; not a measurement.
{"formula": "Sr2Bi2O5", "space_group": "Ima2", "property": "orbital make-up of the electronic states", "method": {"name": "r²SCAN, with Löwdin's projections of the states", "program": "our DFT code", "known_error": "In our tests on 61 crystals, our DFT code and VASP agreed within 0.05 eV on a centre and 1 point on a share nine times in ten, but another choice of orbitals often changes a share by 10 to 60% of itself, and typically moves a centre by 0.1 eV, or by 0.3 for an early metal's d and 0.7 for a metal's p."}, "notes": ["Our DFT code projects the states on free atoms' orbitals, made orthogonal by Löwdin's method, and our own script averages over energy, so counts and shares are approximate.", "A shell's centre is the mean energy of the middle 80% of its filled states, over all its element's atoms, and its marks are the means around their 10% and 90% points. Its count includes its share of the bonds, so a formally empty shell has one too.", "What a shell has below the lowest energy that is counted, as in the 2s bands of N, O and F, is left out, so its count can be short.", "Energies are from the valence-band top, and states are counted down to −12 eV, or −17 for Bi 6s. A shell may have gaps between its marks, so its centre is a mean and needn't be a level. Weight in a distant band can pull a mark far out, and the centre too.", "The shares of the highest filled and the lowest empty state are means over any states that are degenerate with them. Those within 0.3 eV can differ, since a flatter band nearby can outweigh that state.", "The rest of the states lies in shells that aren't named, such as most elements' outer s, or in no orbital, as between the atoms. Most metals' empty p shells aren't projected on, so their neighbours' counts and shares take in part of that weight.", "The empty d shell of Sr is projected on for the shares, and not for the counts.", "The d shell of Sr is wide enough to take in part of the neighbours' states, so its weight in the filled states can be too high.", "These states are calculated without spin–orbit coupling, which would split Bi 6p.", "The remaining notes are on the crystal's structure and ground state.", "With spin–orbit coupling a gap in r²SCAN is usually too narrow, so it needn't be nearer the real one than the gap without."], "caution": "The crystal's structure or ground state is in some doubt; see the notes after the results.", "structure": {"cell": {"a": 15.73, "b": 6.331, "c": 6.457}, "sites": [["Sr", "8c", 0.1205, 0.0137, 0], ["Bi", "4a", 0, 0, 0.4674], ["Bi", "4b", 0.25, 0.5129, 0.0379], ["O", "4b", 0.25, 0.2064, 0.9247], ["O", "8c", 0.0456, 0.2093, 0.7039], ["O", "8c", 0.146, 0.6363, 0.8644]], "relaxed_in": "r²SCAN", "starting_structure": "a calculated one from the Alexandria database"}, "values": {"filled_shells": {"Bi 6s": {"electrons_per_atom": 1.7, "centre_eV": -9.16, "lower_mark_eV": -10.6, "upper_mark_eV": -1.5}, "Bi 6p": {"electrons_per_atom": 1.5, "centre_eV": -4.2, "lower_mark_eV": -5.0, "upper_mark_eV": -2.2}, "O 2p": {"electrons_per_atom": 5.1, "centre_eV": -2.99, "lower_mark_eV": -4.9, "upper_mark_eV": -1.7}}, "shares_within_0.3_eV_of_the_valence_band_top_percent": {"O 2p": 66, "Bi 6s": 22, "Bi 6p": 8, "Sr 4d": 2, "the rest": 3}, "shares_within_0.3_eV_of_the_conduction_band_bottom_percent": {"Bi 6p": 55, "O 2p": 16, "Sr 4d": 10, "Bi 6s": 1, "the rest": 17}, "shares_of_the_highest_filled_state_percent": {"O 2p": 68, "Bi 6s": 23, "Bi 6p": 5, "Sr 4d": 1, "the rest": 2}, "shares_of_the_lowest_empty_state_percent": {"Bi 6p": 54, "O 2p": 14, "Sr 4d": 12, "Bi 6s": 2, "the rest": 18}}, "ground_state": {"method": "r²SCAN", "program": "our DFT code", "energy_above_hull_meV_per_atom": 121, "magnetic_order": "none"}, "notes_on_the_results": {"notes": ["The remaining notes are on the crystal's structure and ground state.", "The crystal lies 121 meV per atom above another structure of this formula, one from the Materials Project in space group Pnma.", "Without spin–orbit coupling, a wide gap in r²SCAN of an oxide of Bi is typically within about 10% of the measured edge of absorption."]}, "run_times": {"this_property": ["Our DFT code, r²SCAN single point with density of states, 2 runs (18 atoms, 5×5×5 k-mesh, 10×10×10 k-mesh for the density of states): 63 to 77 s each on 16 vCPUs (AMD EPYC).", "Of these, the runs added for the analysis of the shells (methods run: r²SCAN) used 21 vCPU-minutes.", "Of these, the runs added for the analysis of the band edges (methods run: r²SCAN) used 17 vCPU-minutes.", "A calculation may also rest on runs that weren't added for it."]}}